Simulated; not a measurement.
{"material": "amorphous Ti₀.₇La₀.₃O₁.₈₅ on GaN", "family": "amorphous insulators on GaN and silicon carbide", "design": {"channel": "GaN", "host": "Ti", "guest": "La", "share": 0.3, "nitrogen": 0}, "what": "one cell of amorphous Ti₀.₇La₀.₃O₁.₈₅", "formula": "La10Ti24O63", "method": "Quenched from the melt with the learned potential PET-MAD, which also gave the vibrations, and relaxed with its cell in r²SCAN (our DFT code). The gap with vibrations is from one snapshot, so its difference from the gap at rest is noisy. A gap is at Γ. It passes over one filled level for every 20 anions, and up to as many empty ones that are spread over fewer than ten atoms. The number of empty levels that are passed over is 2 in r²SCAN, 0 in HSE06, and in dielectric-dependent PBE0 0 at rest and 0 in the snapshot. So those four gaps may not all end on the same level. With no empty level passed over in each, and the same filled ones, the gaps would be 3.55, 4.75, 5.26 and 4.98 eV. Our DFT code is version 0.2.0, and VASP is version 6.6.1, in our patched build r10. PET-MAD gives forces in two ways, as the gradient of its energy and by a quicker direct prediction, which needn't agree with it. This cell was quenched with the gradient, and the glasses in the method's own check against measurements with the direct forces. The optical permittivity is from r²SCAN in VASP.", "check_against_measurements": {"summary": "Barriers for holes were compared with 18 photoemission values from three groups, mostly of simple oxides on GaN. A change of insulator within one group's values was 0.63 eV off, against 1.03 eV for predicting no change, but among the metal oxides alone it was hardly better than predicting no change. Barriers for electrons failed the same check (1.6 eV off, no better than no change), and oxynitrides, the interface's own dipole and the other properties are unchecked.", "properties": {"barrier for holes": {"bar": "missed, with an error in a change of 0.63 eV, where 0.5 was allowed and predicting no change gives 1.03", "least_change_taken_as_resolved": "0.65 eV"}}, "failed": {"barrier for electrons": "an error in a change of 1.63 eV, against a bar of 0.50 and 1.60 for predicting no change"}}, "known_limit": "Against 12 measured cases on GaN and SiC, ten of this method's conduction edges were within about 0.8 eV, as often high as low. MgO's was about 3 eV too low, and that of an oxide of Al and Ti 1.5 eV too high. So a change in the barrier for electrons between insulators was no better than predicting none.", "caveats": ["By our own rule, a cell is partly crystallised if its cations' strongest Bragg peak is over half a perfect crystal's. Glassy ones have 0.15 to 0.4 of it, and some lie between.", "The hybrid's gaps of these glasses can miss those of real films by about 2 eV either way. Silica's is 9.9 eV against a measured 8.9 (Afanas'ev and Stesmans, 2000), and MgO's barriers on GaN are 2.3 eV for holes and 0.1 for electrons, against a measured 1.2 and 2.8 (Supardan and colleagues, 2019)."], "quench_ps": 13.8, "partly_crystallised": false, "density_g_cm3": 4.272, "optical_permittivity_zz": 4.487, "gap_ev": {"r2scan": 3.704, "hse06": 4.753, "dielectric_dependent_pbe0": 5.258, "dielectric_dependent_pbe0_with_vibrations": 4.977}, "cations": {"La": {"anions_around": 7.7, "median_bond_angstrom": 2.516}, "Ti": {"anions_around": 5.25, "median_bond_angstrom": 1.907}}, "largest_force_left_ev_angstrom": 0.053, "structure_from_learned_potential": {"lattice_angstrom": [[11.167, 0.0, 0.0], [0.0, 11.167, 0.0], [0.0, 0.0, 11.167]], "sites_fractional": [["O", 0.8009, 0.0174, 0.8313], ["La", 0.0738, 0.7281, 0.2165], ["La", 0.4515, 0.0209, 0.0202], ["La", 0.3016, 0.97, 0.7269], ["O", 0.3518, 0.689, 0.578], ["O", 0.4637, 0.7588, 0.3849], ["O", 0.5871, 0.3734, 0.3219], ["Ti", 0.1844, 0.2088, 0.845], ["O", 0.7703, 0.2725, 0.4649], ["Ti", 0.009, 0.3051, 0.3453], ["O", 0.3593, 0.5634, 0.9409], ["O", 0.6618, 0.3138, 0.1197], ["La", 0.7257, 0.1804, 0.2668], ["O", 0.6002, 0.4991, 0.0053], ["O", 0.4285, 0.497, 0.7075], ["O", 0.5596, 0.3676, 0.5723], ["O", 0.3149, 0.1254, 0.8738], ["Ti", 0.8926, 0.8562, 0.4302], ["O", 0.4133, 0.3806, 0.1258], ["O", 0.5563, 0.1715, 0.4326], ["O", 0.097, 0.2749, 0.4931], ["La", 0.9279, 0.8456, 0.7774], ["O", 0.2666, 0.8418, 0.3093], ["Ti", 0.2923, 0.2768, 0.1832], ["O", 0.7812, 0.2467, 0.6972], ["Ti", 0.326, 0.5311, 0.0938], ["Ti", 0.4598, 0.5673, 0.5604], ["O", 0.9379, 0.1612, 0.3534], ["O", 0.4016, 0.9408, 0.5343], ["Ti", 0.4356, 0.3206, 0.7014], ["O", 0.5415, 0.9614, 0.7953], ["O", 0.1269, 0.2556, 0.237], ["O", 0.983, 0.8985, 0.3037], ["O", 0.7923, 0.3771, 0.9004], ["Ti", 0.3148, 0.8238, 0.466], ["Ti", 0.1818, 0.8293, 0.9456], ["O", 0.9957, 0.4724, 0.9765], ["O", 0.1401, 0.1354, 0.7071], ["O", 0.7405, 0.8873, 0.3743], ["Ti", 0.1894, 0.6846, 0.6541], ["O", 0.0423, 0.7183, 0.9584], ["O", 0.9343, 0.9387, 0.5636], ["O", 0.7988, 0.5015, 0.6555], ["Ti", 0.8575, 0.3767, 0.749], ["Ti", 0.7729, 0.0298, 0.0084], ["Ti", 0.6521, 0.325, 0.9591], ["Ti", 0.9205, 0.619, 0.9801], ["O", 0.9551, 0.4516, 0.429], ["O", 0.0881, 0.2305, 0.9878], ["Ti", 0.0439, 0.3617, 0.0814], ["O", 0.88, 0.6582, 0.1295], ["O", 0.262, 0.3374, 0.7749], ["O", 0.0201, 0.6811, 0.6403], ["O", 0.012, 0.3361, 0.7131], ["O", 0.6943, 0.0533, 0.6037], ["Ti", 0.4985, 0.5273, 0.8708], ["Ti", 0.6498, 0.071, 0.7722], ["O", 0.7546, 0.7881, 0.6583], ["O", 0.817, 0.8763, 0.0236], ["O", 0.5849, 0.6475, 0.8032], ["O", 0.8918, 0.6883, 0.4268], ["O", 0.1631, 0.5079, 0.5968], ["O", 0.3029, 0.1314, 0.123], ["La", 0.0638, 0.0608, 0.1691], ["Ti", 0.0194, 0.593, 0.4939], ["Ti", 0.3938, 0.7512, 0.2324], ["O", 0.1109, 0.9323, 0.8454], ["O", 0.8725, 0.116, 0.0998], ["O", 0.2601, 0.6783, 0.135], ["O", 0.1385, 0.8907, 0.0932], ["O", 0.6801, 0.574, 0.2444], ["O", 0.413, 0.4885, 0.4303], ["O", 0.6409, 0.1547, 0.9286], ["O", 0.8281, 0.6584, 0.8463], ["O", 0.1921, 0.4324, 0.1227], ["O", 0.2185, 0.7207, 0.7993], ["Ti", 0.4555, 0.3253, 0.4257], ["La", 0.9466, 0.1453, 0.5869], ["La", 0.7401, 0.4908, 0.4329], ["Ti", 0.7207, 0.6434, 0.7152], ["O", 0.6137, 0.6282, 0.5559], ["O", 0.1926, 0.8413, 0.5825], ["O", 0.3344, 0.8827, 0.9257], ["O", 0.3351, 0.3002, 0.5682], ["O", 0.5279, 0.1837, 0.699], ["O", 0.4539, 0.5906, 0.1917], ["Ti", 0.1712, 0.3505, 0.6208], ["La", 0.7064, 0.7894, 0.1762], ["O", 0.519, 0.3574, 0.855], ["La", 0.5996, 0.8683, 0.5324], ["O", 0.9305, 0.3617, 0.2024], ["Ti", 0.6474, 0.213, 0.5593], ["Ti", 0.5781, 0.4689, 0.179], ["O", 0.1337, 0.6511, 0.4068], ["O", 0.6539, 0.018, 0.127], ["O", 0.4902, 0.8375, 0.1428], ["O", 0.3479, 0.2557, 0.3309]]}, "structure_after_r2scan": {"lattice_angstrom": [[10.873, -0.026, 0.159], [-0.026, 11.366, -0.117], [0.159, -0.117, 11.156]], "sites_fractional": [["O", 0.8149, 0.0325, 0.8109], ["La", 0.0775, 0.7207, 0.2285], ["La", 0.4502, 0.0272, 0.0315], ["La", 0.3016, 0.9657, 0.7352], ["O", 0.3672, 0.6952, 0.582], ["O", 0.4604, 0.7567, 0.3794], ["O", 0.5903, 0.3861, 0.3127], ["Ti", 0.1903, 0.2106, 0.8568], ["O", 0.7903, 0.2891, 0.4515], ["Ti", 0.9873, 0.291, 0.3689], ["O", 0.3382, 0.5442, 0.9379], ["O", 0.6466, 0.3155, 0.1069], ["La", 0.7321, 0.1949, 0.2516], ["O", 0.5902, 0.4978, 0.9958], ["O", 0.4199, 0.4906, 0.7028], ["O", 0.5646, 0.3685, 0.5659], ["O", 0.3247, 0.1292, 0.8808], ["Ti", 0.8913, 0.8481, 0.4399], ["O", 0.3905, 0.378, 0.1136], ["O", 0.5686, 0.1842, 0.4181], ["O", 0.0823, 0.2629, 0.5066], ["La", 0.9269, 0.8389, 0.7882], ["O", 0.2646, 0.8426, 0.3062], ["Ti", 0.2777, 0.2773, 0.1865], ["O", 0.7803, 0.2517, 0.6875], ["Ti", 0.3086, 0.5288, 0.0958], ["Ti", 0.4654, 0.5655, 0.5627], ["O", 0.9332, 0.1392, 0.3529], ["O", 0.3937, 0.9388, 0.529], ["Ti", 0.4354, 0.3178, 0.6919], ["O", 0.5514, 0.9575, 0.7579], ["O", 0.1102, 0.2635, 0.2491], ["O", 0.9786, 0.8898, 0.3086], ["O", 0.7886, 0.3782, 0.8916], ["Ti", 0.3091, 0.8181, 0.4642], ["Ti", 0.1868, 0.821, 0.9553], ["O", 0.9751, 0.471, 0.006], ["O", 0.1344, 0.1228, 0.7318], ["O", 0.7356, 0.8703, 0.3839], ["Ti", 0.2027, 0.6827, 0.6642], ["O", 0.0456, 0.7057, 0.9466], ["O", 0.9426, 0.9269, 0.5719], ["O", 0.8052, 0.5033, 0.6482], ["Ti", 0.8573, 0.3813, 0.741], ["Ti", 0.7799, 0.0405, 0.9911], ["Ti", 0.6434, 0.3234, 0.9476], ["Ti", 0.9163, 0.6192, 0.9835], ["O", 0.9726, 0.4579, 0.4292], ["O", 0.1078, 0.2526, 0.0065], ["Ti", 0.0288, 0.3644, 0.1069], ["O", 0.8813, 0.6807, 0.1304], ["O", 0.2629, 0.3303, 0.7705], ["O", 0.028, 0.6724, 0.6529], ["O", 0.0167, 0.3374, 0.7248], ["O", 0.7079, 0.0629, 0.5861], ["Ti", 0.4854, 0.5224, 0.8658], ["Ti", 0.6539, 0.0768, 0.7524], ["O", 0.7579, 0.7818, 0.6602], ["O", 0.8161, 0.8867, 0.9968], ["O", 0.5739, 0.6414, 0.7941], ["O", 0.9065, 0.6837, 0.429], ["O", 0.1712, 0.5037, 0.5979], ["O", 0.2907, 0.1264, 0.1379], ["La", 0.0658, 0.0545, 0.1858], ["Ti", 0.0355, 0.593, 0.5025], ["Ti", 0.3947, 0.7512, 0.2276], ["O", 0.1143, 0.9184, 0.8548], ["O", 0.8872, 0.1184, 0.0824], ["O", 0.2627, 0.6898, 0.119], ["O", 0.1229, 0.8817, 0.098], ["O", 0.6789, 0.5824, 0.226], ["O", 0.411, 0.4889, 0.4353], ["O", 0.639, 0.1526, 0.9167], ["O", 0.8203, 0.6523, 0.8512], ["O", 0.1651, 0.4579, 0.1552], ["O", 0.2424, 0.7208, 0.8059], ["Ti", 0.4611, 0.3317, 0.4183], ["La", 0.9478, 0.1245, 0.6149], ["La", 0.7556, 0.5027, 0.413], ["Ti", 0.7213, 0.6392, 0.7134], ["O", 0.6229, 0.6252, 0.5477], ["O", 0.194, 0.8344, 0.5976], ["O", 0.3403, 0.89, 0.9354], ["O", 0.3336, 0.2967, 0.5608], ["O", 0.5331, 0.185, 0.6855], ["O", 0.4393, 0.5841, 0.1949], ["Ti", 0.1706, 0.35, 0.6222], ["La", 0.714, 0.8113, 0.174], ["O", 0.5116, 0.3559, 0.8459], ["La", 0.5922, 0.8611, 0.5447], ["O", 0.8995, 0.3487, 0.2238], ["Ti", 0.6607, 0.2234, 0.5449], ["Ti", 0.5747, 0.4774, 0.1696], ["O", 0.1572, 0.6619, 0.4228], ["O", 0.6613, 0.0285, 0.1198], ["O", 0.4978, 0.8374, 0.1404], ["O", 0.3471, 0.2647, 0.3265]]}, "run_times": ["r²SCAN and HSE06 on the channel's crystal in our DFT code (4 atoms): 11 s on 16 vCPUs (Intel Xeon).", "melt and quench of the insulator on the channel with PET-MAD, 10 runs (291 atoms): 778 to 7,437 s each on 16 vCPUs (AMD EPYC, Intel Xeon).", "r²SCAN relaxation of the stack in our DFT code, 10 runs (381 atoms): 522 to 970 s each on 16 vCPUs (AMD EPYC, Intel Xeon).", "melt, quench and vibrations of the glass with PET-MAD, on its energy's gradient, 6 runs (97 atoms): 3,051 to 3,163 s each on 4 vCPUs (AMD EPYC).", "r²SCAN relaxation of the glass in our DFT code, 6 runs (97 atoms): 147 to 970 s each on 16 vCPUs (AMD EPYC).", "levels of the glass in our DFT code, once with HSE06 and twice with dielectric-dependent PBE0, 6 runs (97 atoms): 258 to 690 s each on 16 vCPUs (AMD EPYC, Intel Xeon)."]}